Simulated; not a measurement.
{"formula": "Ti2RhAu6", "space_group": "C2/m", "property": "plasma frequency and Fermi velocity", "method": {"name": "r²SCAN", "program": "The DFT code and BoltzTraP2 26.3.1", "known_error": "In our tests on 28 metals, its plasma frequencies missed the measured ones by 13% in the median and were mostly too high, most of all in the magnets Fe and FeSn, at 1.7 and 2.6 times the measured."}, "notes": ["BoltzTraP2 interpolated the bands from 1102 irreducible k-points. The sums over the Fermi surface are at 300 K, without spin–orbit coupling. The plasma frequency is Drude's, unscreened. All electrons are taken to have one mean free path λ, which isn't calculated. Correlations that make electrons heavier are left out.", "These are the figures of the magnetic order that is given, and can change much with that order."], "caution": "The crystal's structure or ground state is in some doubt; see the notes after the results.", "values": {"plasma_frequency_eV": 2.77, "rms_fermi_velocity_1e5_m_per_s": 3.29, "resistivity_times_mean_free_path_1e-16_ohm_m2": 24.4, "lowest_plasma_frequency_eV": 1.99, "highest_plasma_frequency_eV": 3.48, "resistivity_times_mean_free_path_along_best_axis_1e-16_ohm_m2": 17.6, "resistivity_times_mean_free_path_along_worst_axis_1e-16_ohm_m2": 41.6, "spin_polarisation_of_current_percent": -12}, "structure": {"cell": {"a": 12.732, "b": 3.793, "c": 6.602, "beta": 110.77}, "sites": [["Ti", "4i", 0.4451, 0, 0.6949], ["Rh", "2a", 0, 0, 0], ["Au", "4i", 0.1026, 0, 0.659], ["Au", "4i", 0.2189, 0, 0.3361], ["Au", "4i", 0.3392, 0, 0.0028]], "relaxed_in": "r²SCAN", "starting_structure": "a calculated one from the Alexandria database"}, "ground_state": {"method": "r²SCAN", "program": "dft", "energy_above_hull_meV_per_atom": 53, "magnetic_order": "ferromagnetic", "kind_of_order_is_decided_in_this_method": false}, "notes_on_the_results": {"notes": ["The plasma frequency is 3.48 eV along b, 2.62 at 9° from c and 1.99 at 9° from the normal to the bc plane, with a root mean square of 2.77.", "The resistivity times λ is 17.6 × 10⁻¹⁶ Ω m² along b, 23.9 at 8° from c and 41.6 at 8° from the normal to the bc plane, with a harmonic mean of 24.4.", "The mean plasma frequency is 1.84 eV for the majority spin and 2.07 eV for the minority spin, which add in squares. In these sums the two spins have 0.22 and 0.23 states per eV and atom, with root-mean-square velocities of 3.10 and 3.47 × 10⁵ m/s. With one relaxation time, the current's spin polarisation is 12%, in favour of the minority spin.", "The remaining notes are on the crystal's structure and ground state.", "DFT often gives a metal weak moments that the real one lacks, so this one's may not be real."]}, "run_times": {"this_property": ["r²SCAN single point with band energies, 6 runs (9 atoms, 648 k-points, spin-polarised): from 30 s (bands at 144 k-points) to 58 s (bands at 320 k-points) on 16 vCPUs (AMD EPYC), summing to 4.8 min.", "BoltzTraP2, band interpolation and Boltzmann transport, 3 runs (9 atoms, 11 bands): from 6 s (144 irreducible k-points) to 11 s (1,102 irreducible k-points) on 4 vCPUs (Intel Xeon), summing to 26 s.", "Together these used 79 vCPU-minutes."]}}